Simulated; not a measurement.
{"formula": "La4YBi5", "space_group": "I4/m", "property": "plasma frequency and Fermi velocity", "method": {"name": "r²SCAN+rVV10", "program": "The DFT code and BoltzTraP2 26.3.1", "known_error": "In our tests on 28 metals, its plasma frequencies missed the measured ones by 13% in the median and were mostly too high, most of all in the magnets Fe and FeSn, at 1.7 and 2.6 times the measured."}, "notes": ["BoltzTraP2 interpolated the bands from 282 irreducible k-points. The sums over the Fermi surface are at 300 K, without spin–orbit coupling. The plasma frequency is Drude's, unscreened. All electrons are taken to have one mean free path λ, which isn't calculated. Correlations that make electrons heavier are left out."], "caution": "Some of these results are doubtful; see the notes after them.", "values": {"plasma_frequency_eV": 1.24, "rms_fermi_velocity_1e5_m_per_s": 4.77, "resistivity_times_mean_free_path_1e-16_ohm_m2": 158, "lowest_plasma_frequency_eV": 1.22, "highest_plasma_frequency_eV": 1.24, "resistivity_times_mean_free_path_along_best_axis_1e-16_ohm_m2": 157, "resistivity_times_mean_free_path_along_worst_axis_1e-16_ohm_m2": 160}, "structure": {"cell": {"a": 10.371, "c": 6.57}, "sites": [["La", "8h", 0.1999, 0.4025, 0], ["Y", "2a", 0, 0, 0], ["Bi", "2b", 0, 0, 0.5], ["Bi", "8h", 0.0983, 0.7067, 0]], "relaxed_in": "r²SCAN+rVV10", "starting_structure": "a calculated one from the Alexandria database"}, "ground_state": {"method": "r²SCAN+rVV10", "program": "dft", "energy_above_hull_meV_per_atom": 11, "magnetic_order": "none"}, "notes_on_the_results": {"notes": ["The plasma frequency is 1.24 eV in the ab plane and 1.22 along c, with a root mean square of 1.24. On their own k-mesh, these sums have 0.091 states per eV and atom at the Fermi level.", "The resistivity times λ is 157 × 10⁻¹⁶ Ω m² in the ab plane and 160 along c, with a harmonic mean of 158.", "In this method it has few carriers, whose number rests on a slight overlap of the bands, so these figures are only rough.", "The remaining notes are on the crystal's structure and ground state.", "Spin–orbit coupling takes the ground state's density of states at the Fermi level from 0.09 to 0.17 per eV per atom."]}, "run_times": {"this_property": ["r²SCAN+rVV10 single point with band energies, 5 runs (10 atoms, 160 k-points): from 10 s (bands at 42 k-points) to 27 s (bands at 320 k-points) on 16 vCPUs (AMD EPYC), summing to 91 s.", "BoltzTraP2, band interpolation and Boltzmann transport, 3 runs (10 atoms): from 3 s (5 bands, 42 irreducible k-points) to 3 s (6 bands, 282 irreducible k-points) on 4 vCPUs (AMD EPYC), summing to 9 s.", "Together these used 25 vCPU-minutes."]}}